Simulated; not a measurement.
{"step": "Ta(NH)F5* + H* → Ta(NH)F4* + HF*", "face": "ε-TaN(10-11)", "about": "Part of a network of reactions for the thermal atomic layer deposition of TaN on itself. The slab was cut from the crystal at rev-vdW-DF2's lattice (a = 5.210, c = 2.913 Å), and is 9.2 Å thick, with its lowest 58% of atoms held and N outermost. In rev-vdW-DF2 it had the lowest surface energy of 12 endings with the film's own formula, of 4 low-index faces that aren't polar, each in its smallest cell. In rev-vdW-DF2's tests of this slab with Cl, CO and an adatom, a finer k-mesh than the energies' moved an energy of adsorption by up to 0.02 eV (0.7%), a wider cell (where the site was the same) by 0.006 eV (0.3%), and more held layers by 0.03 eV (1.1%), where the percentages are of those energies' mean size. Vibrations are taken on a rigid slab, so by the reduced mass the stretch of a bond to one of its N, other than H's, can be a quarter or more too low. The film is taken to be this form of the crystal, though it may grow in another, or be amorphous.", "method": "Plane-wave PAW DFT in our DFT code. rev-vdW-DF2 made the structures and vibrations, from starts that learned potentials proposed, and r²SCAN+rVV10, optB88-vdW and RPBE are single points on those structures. optB88-vdW is close kin to rev-vdW-DF2, so their agreement shows little, and RPBE has no dispersion, so it binds large fragments too weakly. A star marks what is adsorbed. Each fragment is alone in its cell on a clean face, where a film that grows is crowded and rough. Energies are electronic, with no zero-point energy unless they say so. The slab is Ta48N48, with its lowest 56 atoms held, in a cell of 1.12 nm² by 25 Å, with a dipole correction. Its k-mesh is 2×2 shifted for structures and 3×3 shifted for energies, which are extrapolated from a Gaussian smearing of 0.2 eV. Each energy had a search for lower electronic states. rev-vdW-DF2's also tested for a magnet, and the other methods have spin only where it found one. Wavenumbers are with the slab held still, so by the reduced mass the stretch of a bond to one of its atoms is too low, by up to about half where that atom is much the lighter. Reactants and products are each at their lowest found, and apart, from runs that aren't among those timed here. Atoms count as bonded within 1.22 times the sum of their covalent radii plus 0.1 Å, and hollows of different stacking aren't told apart.", "search": "The learned potential PET-MAD began 36 scans and 80 guesses with the bonds half made, and refined the lowest. Another learned potential climbed from 32 copies of the lowest tops. A second search began from a low pose of Ta(NH)F5* that DFT had relaxed. DFT tried 1 of the lowest paths, and a lower one may exist. Moves between sites and conformers are taken to be faster than the step. One calculator jumped between all these structures, which is the likely cause of any warning on its trajectory's energy.", "known_errors": ["Against 15 barriers of small molecules on Ru, Rh, Ir and NiAl, derived from measurements (three are those of functionals that match molecular beams, one of them RPBE), the mean absolute error was 0.41 eV (46% of the mean size) in rev-vdW-DF2, 0.50 (55%) in r²SCAN+rVV10, 0.35 (39%) in optB88-vdW and 0.16 (18%) in RPBE. On average rev-vdW-DF2 put the 7 from the gas 0.56 eV (77%) too low, the 5 splittings on the surface 0.29 eV (31%) too low and the 3 recombinations 0.28 eV (22%) too high. In rev-vdW-DF2, 29 differences between them of over 0.2 eV (0.87 on average) were 58% off, and 86% had the right sign. So rev-vdW-DF2 missed our pass mark (0.2 eV and 25%, with differences under 50% off and 85% right in sign). RPBE met it. Trends between faces are barely tested. No measured case had a halogen, a precursor or a large ligand, or was on Mo or a silicide.", "In all 26 whole reactions that were checked against tabulated enthalpies (of metal halides, carbonyls and RuO₄), all four methods put the way from the gaseous precursor to the film too far uphill, by a mean 1.6 to 1.9 eV a molecule (47% to 57% of the mean size). Their spread doesn't show this error, and how it's shared among the steps is unknown.", "A random 162 steps were searched again on PET-MAD alone, about three times as hard and from another seed. In rev-vdW-DF2 its top was over 0.1 eV lower (about 14% of a typical barrier) in 24, and that much higher in 11. Only 10 of the lower ones were converged saddles that lead to the products, and those were at most 0.5 eV lower.", "As a test of the program alone, VASP made r²SCAN+rVV10 single points on the same structures for 1099 steps of smaller fragments without spin. Its barriers differed from our DFT code's by a mean 0.004 eV (0.6% of their mean size), and by at most 0.03."], "outcome": "On the lowest proposed path DFT couldn't converge this step's saddle, so the barrier is only an estimate, which may be too high or too low. The top is no stationary point: DFT relaxed it with its reacting coordinates held where PET-MAD's path was highest, and with springs on any other bond within the adsorbate that was about to part. Its distances from the slab were held too, as a first relaxation slid away from that point or was otherwise unsound. ", "in_rev-vdW-DF2": {"apart": {"Ta(NH)F5*": "Ta to 4 Ta; F to 2 Ta; F to 1 Ta (×2); N to 2 Ta", "H*": "H to 2 Ta", "Ta(NH)F4*": "Ta to 1 N and 2 Ta; F to 1 Ta (×2); N to 2 Ta"}, "at_the_top": {"bonds_to_the_slab_Å": {"Ta1–N(s)": [2.03, 2.73], "Ta1–Ta(s)": [2.98, 3.6, 3.64], "F2–Ta(s)": [2.07, 2.18], "F4–Ta(s)": [2.18], "F5–Ta(s)": [2.06], "N7–Ta(s)": [2.13, 2.25], "H9–N(s)": [1.04]}, "own_bonds_Å": {"Ta1–F3": 1.89, "Ta1–F4": 2.09, "Ta1–F5": 2.24, "Ta1–F6": 1.89, "Ta1–N7": 2.07, "N7–H8": 1.04}, "bader_charge_e": -1.27, "bader_charges_e": {"Ta1": 2.83, "F2": -0.74, "F3": -0.64, "F4": -0.71, "F5": -0.75, "F6": -0.63, "N7": -1.41, "H8": 0.35, "H9": 0.43}, "work_function_eV": {"clean": 4.28, "with_it": 4.99}, "d_band_centre_of_the_bonded_atoms_when_clean_eV": 0.89, "largest_move_of_a_slab_atom_Å": 0.28, "wavenumbers_cm-1": "66 77 99 123 137 164 197 226 236 261 293 304 348 362 402 425 430 436 581 623 639 667 802 896 974 3018 3216", "structure_Å": "Ta1 0.00 0.00 1.53; F2 2.06 4.14 0.68; F3 -1.45 -0.60 2.58; F4 0.92 1.86 1.36; F5 2.12 -0.58 1.14; F6 0.86 -0.08 3.22; N7 -1.50 1.13 0.67; H8 -2.36 0.66 1.02; H9 0.95 5.42 0.07; Ta(s) -1.01 0.10 -1.27; Ta(s) 1.06 2.72 -0.63; Ta(s) 0.91 -2.48 -0.91; N(s) 1.04 0.69 -0.89; N(s) -0.46 -1.45 0.20; Ta(s) 3.32 5.23 -0.55; Ta(s) 3.19 0.08 -0.49; Ta(s) -2.20 2.76 -0.50; N(s) 1.09 5.93 -0.83"}}, "notes": ["HF* has no energy, as it relaxed to F* + H*."], "doubts": ["Some of these results are doubtful; see the notes after them."], "notes_on_the_results": {"doubts": ["No minimum was found for HF on this face, so the barrier leaves out the products. With HF as a gas they lie 2.13 eV above the reactants in rev-vdW-DF2, and 0.78 eV above this top, so freeing it takes at least that much more."]}, "run_times": ["a search for a fragment's poses with the learned potential PET-MAD (104 atoms): 806 s on 16 vCPUs (Intel Xeon).", "a search for a step's saddles with the learned potential PET-MAD, 2 runs (105 atoms): 2,939 to 5,758 s each on 16 vCPUs (Intel Xeon).", "rev-vdW-DF2 search for a saddle and its ends in our DFT code, with the learned potential PET-MAD choosing the steps, 2 runs (105 atoms): 1,947 to 3,280 s each on 16 vCPUs (AMD EPYC).", "rev-vdW-DF2 relaxation of a slab in our DFT code (96 atoms): 72 s on 16 vCPUs (AMD EPYC).", "rev-vdW-DF2 single point on a slab in our DFT code, with a search for lower electronic states, 3 runs (96 to 105 atoms): 51 to 2,360 s each on 16 vCPUs (Intel Xeon).", "r²SCAN+rVV10 single point on a slab in our DFT code, with a search for lower electronic states, 2 runs (96 to 105 atoms): 280 to 514 s each on 16 vCPUs (AMD EPYC, Intel Xeon).", "optB88-vdW single point on a slab in our DFT code, with a search for lower electronic states, 2 runs (96 to 105 atoms): 78 to 104 s each on 16 vCPUs (AMD EPYC).", "RPBE single point on a slab in our DFT code, with a search for lower electronic states, 2 runs (96 to 105 atoms): 82 to 153 s each on 16 vCPUs (AMD EPYC, Intel Xeon).", "searches for saddles and their ends with a learned potential, and not DFT (105 atoms): 27 s on one shared H100.", "rev-vdW-DF2 relaxation of a held top in our DFT code, with the learned potential PET-MAD choosing the steps (105 atoms): 794 s on 16 vCPUs (Intel Xeon).", "rev-vdW-DF2 force constants of an adsorbate by finite differences in our DFT code, 2 runs (105 atoms): 1,015 to 2,148 s each on 16 vCPUs (Intel Xeon)."]}